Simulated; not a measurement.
{"property": "binding of a point defect to a dislocation", "host": "BAs", "host_structure": "zinc-blende", "dislocation": "90° Shockley partial", "burgers_vector": "1/6⟨112⟩, 1.95 Å long", "line": "⟨110⟩", "glide_plane": "{111}", "core": "B core", "form": "glide set, with the double-period reconstruction", "defect": "interstitial Li", "series": ["Interstitials at the 90° Shockley partial (B core; double period) in BAs, by defect", "Interstitial Li at the dislocations of BAs, by dislocation"], "definition": "The defect's energy in the perfect crystal less that at its best place found at the core, each over the same cell without it, so that a positive value means attraction. The defect is defined by the atoms added and removed, and may take any shape. The main value has the Fermi level at the middle of each method's own gap, and on each side the charge that HSE06 makes stable there, among those found. The cores' own bands keep their filling.", "cell": "A periodic cell of 576 atoms, 13.5 Å long along the line, has two straight dislocations of opposite sign, joined by a ribbon of intrinsic stacking fault. Each lies 17 Å from the nearest other, and the cell was strained to cancel its mean stress, except along the line. The two cores are chemically unlike, and can carry opposite charges, which shifts each one's electrostatic potential. One dislocation takes the defect.", "method": "Plane-wave PAW DFT in our DFT code, at 0 K, with no vibrations or spin–orbit coupling. Every run has a cutoff of 330 eV (the middle of its fade, and below the program's default for many elements), with our DFT code's larger frozen core for As, and Gaussian smearing of 0.01 eV. r²SCAN relaxed the structures, at its own lattice. The values in HSE06 and a dielectric-dependent r²SCAN hybrid (10.7% exact exchange, which is 1/ε∞ in r²SCAN) are single points on those. Each supercell's energy follows our DFT code's search for lower electronic states, magnetic ones included. The reference is a perfect supercell of 576 atoms with the same length along the line. Forces are under 0.02 eV/Å, at the k-point (¼, ¼, ¼). Charged cells have Kumagai and Oba's correction, with r²SCAN's static permittivity (a mean of 9.4), and the two cells are aligned by the potential at the atoms farthest from the cores. A charge counts only where our own test finds its carriers bound to the defect, and not spread through the cell or along a core. A carrier that only a hybrid's own relaxation would trap is missed.", "search": "At the core the learned potential PET-MAD made 96 relaxations, from unlike hollows and other places and from random leaps. At each charge of the main search another learned potential relaxed 76 starts. In 56 more in all, the interstitial had changed places with a near atom. DFT relaxed 10 structures: the lowest of those, and at other charges its own lowest and some with a bond opened. The perfect crystal was searched likewise, with 5 in DFT.", "known_errors": "This kind of calculation missed its small check against measurements. In Si, r²SCAN binds neutral O 44% and neutral B 90% more strongly than measured, and neutral Au 53% more weakly, though measurements average over sites. A weaker check of sites, mostly against images of nitride alloys, passed with 9 of 10: in eight cases in GaN, AlN and diamond (four from one experiment) r²SCAN puts the solute on the observed side of the core, as its size alone would, and in GaN it picks the dislocation that gathers more Al, but not the one that gathers more Mg. Binding energies in other hosts, and the charge levels, are unchecked. In 15 repeats, a cell with 1.8 times the atoms changed r²SCAN's binding by 0.025 eV (3%) on average, and by up to 0.08 eV (20%) for a charged dopant in GaAs. In 5, a longer line changed it by 0.016 eV (1%) on average. In 29 random cases, two searches from different seeds, one twice as wide and neither with exchanges of atoms, gave main values within 0.05 eV in 25. For a vacancy and an interstitial in SiC they differed by 0.6 and 0.7 eV (19 and 66%). In 6 cases the energy at some charge differed by over 0.1 eV, so the other charges and the levels are less sure. On 67 bindings in 14 semiconductors, r²SCAN in VASP differed by 0.024 eV (2%) on average, and at most by 0.18 eV (43%), for Cu in InP. That leaves out five in which VASP ended in another spin state, and those in which it gave no value. In 58 tests of r²SCAN, PBEsol and RPBE on small cells, these settings gave forces within 0.5% of those at 600 eV with the default cores.", "doubts": ["A charged defect's binding here includes the electrostatic potential of a charged line, which depends on the distance to the other core, and in a real crystal on its screening.", "Some of these results are doubtful; see the notes after them."], "charge": {"at_the_core": 1, "in_the_perfect_crystal": 1}, "binding_energy_eV": {"r²SCAN": 1.02, "HSE06": 1.03, "dielectric-dependent r²SCAN hybrid": 1.05}, "agreement": "All find attraction. They span 0.03 eV, or 3% of their mean size.", "by_charge": {"+3": {"r²SCAN at the core": "leaves holes in a band", "r²SCAN in the perfect crystal": "not calculated"}, "+1": {"r²SCAN at the core": "5 B + 4 As at 2.15–2.60 Å, 0.0 μB", "r²SCAN in the perfect crystal": "4 B + 6 As at 2.12–2.45 Å, 0.0 μB", "binding_eV": {"r²SCAN": 1.02, "HSE06": 1.03}}, "0": {"r²SCAN at the core": "changes the other dislocation's bonds, probably by passing carriers to it", "r²SCAN in the perfect crystal": "leaves electrons in a band"}, "−1": {"r²SCAN at the core": "changes the other dislocation's bonds, probably by passing carriers to it", "r²SCAN in the perfect crystal": "leaves electrons in a band"}}, "charge_levels": {"about": "Transitions between the charges that count, in eV above the perfect crystal's valence edge, so with no shallow, hydrogen-like ones. HSE06 has only the charges that r²SCAN makes stable in or near its gap, at the core or in the crystal. The core's are given only within the window in which the clean core stays neutral, as judged by the clean array's bands and by opening a bond to trap two carriers.", "r²SCAN": {"crystal's_gap": 1.4, "in_the_perfect_crystal": "none found", "window": [0.11, 0.54], "at_the_core": "none found", "binding_eV_with_the_Fermi_level_at_the_window's_ends": [1.02, 1.02]}, "HSE06": {"crystal's_gap": 1.84, "in_the_perfect_crystal": "none found", "window": [0.13, 0.98], "at_the_core": "none found", "binding_eV_with_the_Fermi_level_at_the_window's_ends": [1.03, 1.03]}}, "by_place": {"about": "r²SCAN's binding at each unlike place that it relaxed, with the charge +1 there and in the perfect crystal.", "columns": ["x from the core's middle (Å)", "y", "the clean site's volume (% over the crystal's)", "nearest atoms", "binding (eV)"], "rows": [[1.3, 0.4, -0.4, "5 B + 4 As at 2.15–2.60 Å", 1.02], [1.8, -1.8, 2.2, "5 B + 3 As at 2.10–2.59 Å", 1.02], [-1.2, 0.3, 0.0, "4 B + 4 As at 2.16–2.59 Å", 0.99], [-1.0, -1.6, 6.4, "5 B + 6 As at 2.28–2.77 Å", 0.99]]}, "structures_in_r²SCAN": {"about": "Of the main states. Atoms are given in Å from the guest, with z along the line, and at the core y normal to {111}. The crystal's nearest neighbours are 2.07 Å apart. An interstitial's clean site is the six nearest atoms of the clean cell. A Löwdin charge depends on its basis, and suits only a comparison of the two places.", "clean_core": {"period_ang": 6.77, "in_6.77_ang_of_line": {"rings_of_3_4_5_or_7_atoms": {"5": 4, "7": 8}, "atoms_without_their_four_usual_neighbours": {"B bonded to 3 As and 1 B": 4}}, "shortest_and_longest_bonds_ang": {"B–As": [2.0, 2.22], "B–B": [1.79, 1.79]}, "least_and_greatest_bond_angle_deg": [91, 134]}, "at_the_core": {"ang_from_the_core's_middle": 1.3, "side": "level with its middle", "clean_site's_Voronoi_volume_percent_over_the_crystal's": -0.4, "electron's_potential_energy_at_the_clean_site_over_the_far_atoms'_eV": 0.76, "nearest_atoms": "5 B + 4 As at 2.15–2.60 Å", "host_atoms_that_moved_over_0.3_bonds": 0, "Lowdin_charge_e": 0.77, "moment_added_to_the_cell_muB": 0.0, "charge_correction_eV": 0.09, "atoms": ["Li 0.00 0.00 0.00", "B 1.14 -0.20 1.81", "B -1.99 -0.20 -0.92", "B 1.30 -0.38 -1.85", "As -1.39 1.84 -0.38", "As 2.10 -1.08 -0.06", "As -1.89 -1.06 1.16", "B 0.60 2.42 -0.23", "B -0.56 -0.21 2.47", "As -0.68 -1.02 -2.29", "As 1.57 1.80 1.51", "As 1.52 1.72 -1.92", "B -2.19 2.51 1.39", "B 1.85 -3.15 -0.17", "As -1.19 1.77 3.00", "B -1.38 -3.12 1.38"]}, "in_the_perfect_crystal": {"nearest_atoms": "4 B + 6 As at 2.12–2.45 Å", "host_atoms_that_moved_over_0.3_bonds": 0, "Lowdin_charge_e": 0.77, "moment_added_to_the_cell_muB": 0.0, "charge_correction_eV": 0.09, "atoms": ["Li 0.00 0.00 0.00", "B 1.00 -0.71 1.73", "B 1.00 -0.71 -1.73", "B 0.00 2.12 0.00", "B -2.00 -0.71 0.00", "As 1.00 1.41 1.73", "As 1.00 1.41 -1.73", "As -2.00 1.41 0.00", "As -1.00 -1.42 -1.73", "As -1.00 -1.42 1.73", "As 2.00 -1.42 0.00"]}}, "notes_on_the_results": {"doubts": ["In r²SCAN the clean cell would itself take up charge at that Fermi level, so the neutral line isn't the true reference there."]}, "run_times": ["r²SCAN relaxation of the host alone in the dipole's cell, with a search for lower electronic states, in our DFT code (576 atoms): 20 s on one H100.", "a search of a defect's sites and shapes, with the learned potential PET-MAD, 2 runs (576 atoms): 397 to 639 s each on 16 vCPUs (AMD EPYC).", "r²SCAN relaxation of the defect in the dipole's cell, with a search for lower electronic states, in our DFT code, 10 runs (577 atoms): 21 to 47 s each on one H100.", "relaxations with a learned potential, and not DFT, 10 runs (577 atoms): 4 to 16 s each on one shared H100.", "HSE06 single point of the defect in the dipole's cell, with a search for lower electronic states, in our DFT code (577 atoms): 37 s on one H100.", "HSE06 single point of the host alone in the dipole's cell, with a search for lower electronic states, in our DFT code (576 atoms): 34 s on one H100.", "r²SCAN relaxation of carriers that the clean core traps, in the dipole's cell, with a search for lower electronic states, in our DFT code, 2 runs (576 atoms): 23 to 40 s each on one H100.", "dielectric-dependent r²SCAN hybrid single point of the defect in the dipole's cell, with a search for lower electronic states, in our DFT code (577 atoms): 46 s on one H100.", "dielectric-dependent r²SCAN hybrid single point of the host alone in the dipole's cell, with a search for lower electronic states, in our DFT code (576 atoms): 42 s on one H100.", "r²SCAN relaxation of the host alone in the perfect supercell, with a search for lower electronic states, in our DFT code (576 atoms): 20 s on one H100.", "r²SCAN relaxation of the defect in the perfect supercell, with a search for lower electronic states, in our DFT code, 5 runs (577 atoms): 21 to 26 s each on one H100.", "HSE06 single point of the defect in the perfect supercell, with a search for lower electronic states, in our DFT code (577 atoms): 37 s on one H100.", "HSE06 single point of the host alone in the perfect supercell, with a search for lower electronic states, in our DFT code (576 atoms): 38 s on one H100.", "dielectric-dependent r²SCAN hybrid single point of the defect in the perfect supercell, with a search for lower electronic states, in our DFT code (577 atoms): 47 s on one H100.", "dielectric-dependent r²SCAN hybrid single point of the host alone in the perfect supercell, with a search for lower electronic states, in our DFT code (576 atoms): 47 s on one H100."]}